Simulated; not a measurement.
{"material": "amorphous SiO₂/largely crystalline HfO₂ with an oxide layer of Bi, at 3.6×10¹⁴ cations/cm²", "family": "thinner and thicker dipole layers between amorphous silica and largely crystalline hafnia", "design": {"dopant": "Bi", "codopant": null, "share": 50, "cations": 4}, "added_cations_1e14_per_cm2": {"Bi": 3.63}, "method": "Learned potentials made this structure. NEP89 quenched the two films, and PET-MAD relaxed them, and then, with every mass set to 25 u, melted the middle of the stack at 5000 K, held it at 3200 K for 4.5 ps, cooled it to 1400 K in 9 ps and then to 100 K, and relaxed it. r²SCAN at 500 eV (PAW, Γ point, dipole correction) then relaxed it for up to 12 steps, towards 0.12 eV/Å. Atoms tagged 0 stayed where the potentials put them, and those tagged 2 moved as one body. The undoped stacks' and crystalline oxides' values were calculated beforehand in the DFT code, with the same PAW files. A threshold shift is the vacuum step of a blank, which is the same stack with a layer of HfO₂, less this stack's. The blank's layer has as many cations as this one. What HSE06 adds to the blank is taken from a blank with eight. No cell was tested for whether bonds still join the silica to the hafnia.", "check_against_measurements": "At this dose the method failed its check. With La, Al and Y, mean shifts from the blank were 0.165 V off, where predicting no shift gives 0.166, though the three came out in the measured order. From the stack with no layer, which wasn't the check's zero, they were 0.05 V off. The measured values were interpolated or scaled from other doses, and the other elements and quantities are unchecked at this one. No measured shift was compared for Bi.", "limits": "There is no silicon channel, gate metal or fixed charge, and the layer was put at the interface by hand. The potentials have no explicit long-range electrostatics. PET-MAD's energies favour large dipoles more than r²SCAN's do, so it probably exaggerates differences between layers. The slab's free faces can set its gap. The melt's height is fixed by an assumed volume for each oxide, which the added thickness mostly repeats.", "note": "This is one small glass. Its step scatters from glass to glass by 0.6 to 1.2 V, depending on the layer, so only the mean of many is a prediction. A state's shares are as the DFT code divides it among the atoms, and another division would give other shares.", "zero_of_the_shifts": "The blank only adds HfO₂ to HfO₂, which should shift nothing, yet its vacuum step lies 0.21 ± 0.05 V from that of the stack with no layer, for an unknown cause. So the zero of these shifts is unsure by about that much, and those from the blank were mostly more negative than the measured ones.", "threshold_shift_of_all_cells_V": {"mean": -0.483, "standard_error": 0.069, "cells": 128, "mean_from_the_stack_with_no_layer": -0.269}, "r2SCAN": {"vacuum_step_hafnia_less_silica_eV": 0.117, "slab_gap_eV": 2.977, "highest_filled_state_shares": {"Si": 0.0, "O": 0.94, "Hf": 0.06, "Bi": 0.0}, "lowest_empty_state_shares": {"Si": 0.02, "O": 0.46, "Hf": 0.06, "Bi": 0.45}, "threshold_shift_V": -2.286, "largest_force_left_eV_per_angstrom": 0.072, "dopants": {"Bi": {"effective_coordination_number": 3.07, "oxygen_bond_angstrom": 2.124, "share_of_its_oxygens_on_Si": 0.42, "share_of_its_oxygens_on_Hf": 0.67}}, "Si_O_Si_bridges": 45, "oxygens_on_one_Si": 6, "O_O_bonds": 0}, "structure_from_the_learned_potentials": {"cell_angstrom": [10.5, 10.5, 29.0], "elements": "Si Si O O Si O Si O Si Si O O O O O O Si O O Si O O Si O O O O O Si O O O O Si O O Si Si O O Si O Si Si O O Si Si O O O O O O Si O O O O O O O Si O O Si O Si Si O O Si O O O O O O Hf O Hf O O O Hf O O O O O O O Hf O O Hf O O O Hf O Hf Hf Hf Hf O Hf O Hf Hf O Hf O O O O O Hf O O Hf Hf O O Hf Hf O O O O O O O O O Hf Hf O O O Hf O Hf Hf O O Bi Bi O Bi Bi O O O", "tags": "0101000011100001110111100100111111100110000111000101011000111001111011102221111221112111112212221111212212212112212121122121211112111222112111121111111111", "positions_angstrom": [[4.026, 0.804, 6.431], [7.585, 3.93, 12.084], [7.85, 9.579, 5.585], [8.214, 6.715, 9.944], [6.425, 9.243, 6.343], [7.815, 1.216, 8.799], [9.622, 6.257, 6.26], [5.628, 2.714, 9.078], [5.507, 6.487, 11.831], [1.286, 1.414, 11.393], [1.39, 4.902, 11.909], [0.784, 2.546, 5.74], [5.471, 4.987, 5.791], [0.204, 5.222, 5.56], [9.85, 6.064, 7.879], [5.86, 5.037, 9.886], [6.879, 2.052, 9.864], [1.928, 9.625, 9.503], [6.724, 6.075, 7.852], [6.71, 6.351, 9.431], [10.145, 4.521, 9.932], [3.505, 4.055, 10.397], [10.479, 4.16, 11.46], [9.876, 7.841, 5.913], [8.093, 5.905, 5.751], [0.519, 1.801, 14.391], [2.8, 4.302, 5.679], [1.184, 4.244, 7.753], [7.228, 8.556, 13.368], [6.261, 1.133, 11.055], [1.781, 5.952, 9.609], [2.062, 1.666, 9.959], [1.347, 8.599, 17.017], [4.737, 4.025, 9.338], [6.488, 5.166, 12.301], [3.598, 0.368, 7.964], [8.024, 10.09, 8.708], [2.64, 5.36, 10.912], [5.862, 7.33, 10.439], [4.524, 2.376, 6.275], [1.084, 0.961, 6.043], [5.212, 10.276, 5.959], [9.383, 9.387, 6.155], [8.77, 8.042, 10.747], [7.266, 2.573, 13.004], [2.348, 1.314, 12.613], [1.238, 4.073, 6.141], [2.177, 0.593, 8.753], [4.113, 4.438, 7.932], [5.05, 1.348, 13.571], [6.049, 7.687, 5.944], [3.865, 6.182, 11.712], [2.629, 0.649, 5.562], [8.156, 9.423, 10.148], [6.357, 1.142, 12.685], [6.734, 9.429, 7.945], [9.28, 9.691, 7.76], [1.032, 0.646, 7.631], [7.679, 3.278, 10.586], [0.211, 2.583, 11.622], [2.008, 8.495, 11.959], [10.432, 10.447, 5.462], [4.257, 4.004, 6.374], [7.013, 10.19, 13.076], [9.131, 4.478, 12.365], [1.092, 9.138, 10.817], [10.372, 8.092, 10.515], [0.467, 5.274, 8.773], [2.081, 1.408, 14.241], [8.348, 8.014, 12.297], [0.42, 0.044, 11.353], [6.55, 6.152, 6.258], [5.454, 9.84, 22.726], [7.92, 8.421, 21.384], [2.904, 9.964, 22.84], [9.459, 2.828, 18.685], [9.385, 10.086, 19.102], [0.2, 1.279, 20.801], [2.707, 3.12, 17.344], [10.427, 9.991, 22.883], [9.756, 1.417, 22.53], [4.384, 1.803, 16.77], [0.167, 8.281, 20.812], [7.696, 8.375, 14.866], [9.523, 4.754, 22.397], [0.941, 6.532, 19.068], [6.582, 4.814, 17.057], [8.933, 5.221, 17.771], [6.635, 8.495, 17.287], [5.785, 6.587, 15.491], [3.016, 6.621, 22.767], [7.944, 4.569, 21.213], [5.408, 1.524, 18.617], [0.519, 3.08, 22.676], [8.389, 6.447, 22.858], [6.676, 10.025, 21.157], [0.196, 4.759, 20.77], [2.835, 2.697, 14.887], [5.352, 4.996, 20.788], [3.99, 6.622, 16.074], [5.484, 1.365, 20.921], [5.133, 8.417, 18.522], [4.159, 8.303, 22.278], [1.849, 3.076, 21.151], [8.009, 9.946, 17.666], [2.672, 8.33, 20.864], [1.56, 10.027, 21.233], [6.656, 6.566, 19.298], [4.211, 1.117, 22.53], [0.168, 1.197, 18.607], [1.033, 4.386, 16.896], [9.581, 8.096, 22.435], [0.329, 6.507, 22.739], [5.291, 8.461, 20.592], [2.749, 4.868, 20.923], [9.62, 0.525, 16.816], [5.736, 1.807, 23.538], [5.415, 4.96, 18.75], [1.446, 10.052, 19.106], [8.606, 3.027, 23.239], [6.885, 6.395, 21.34], [0.072, 4.697, 18.674], [7.995, 0.937, 21.809], [1.661, 1.358, 17.175], [4.278, 5.004, 22.432], [7.634, 6.77, 16.386], [4.094, 3.242, 18.827], [3.792, 4.59, 16.396], [4.139, 10.289, 18.549], [3.435, 3.081, 22.601], [8.911, 3.115, 15.636], [9.053, 8.091, 17.43], [6.617, 3.146, 19.064], [5.507, 6.833, 22.714], [2.689, 1.212, 21.009], [1.642, 6.531, 21.169], [7.907, 3.358, 17.516], [6.626, 10.274, 19.156], [5.967, 4.36, 23.218], [1.455, 3.043, 19.09], [2.663, 10.029, 17.098], [4.233, 6.577, 18.216], [0.174, 8.362, 18.55], [6.796, 2.874, 22.299], [8.957, 5.955, 15.162], [5.824, 7.687, 12.931], [9.136, 1.149, 14.897], [4.945, 2.992, 15.091], [2.484, 10.466, 14.918], [3.412, 8.862, 13.487], [10.431, 4.584, 15.001], [7.066, 1.372, 17.178], [2.902, 7.168, 14.489], [4.041, 8.611, 16.659]]}, "structure_after_r2SCAN": {"cell_angstrom": [10.5, 10.5, 29.0], "elements": "Si Si O O Si O Si O Si Si O O O O O O Si O O Si O O Si O O O O O Si O O O O Si O O Si Si O O Si O Si Si O O Si Si O O O O O O Si O O O O O O O Si O O Si O Si Si O O Si O O O O O O Hf O Hf O O O Hf O O O O O O O Hf O O Hf O O O Hf O Hf Hf Hf Hf O Hf O Hf Hf O Hf O O O O O Hf O O Hf Hf O O Hf Hf O O O O O O O O O Hf Hf O O O Hf O Hf Hf O O Bi Bi O Bi Bi O O O", "tags": "0101000011100001110111100100111111100110000111000101011000111001111011102221111221112111112212221111212212212112212121122121211112111222112111121111111111", "positions_angstrom": [[4.026, 0.804, 6.431], [7.537, 3.95, 12.067], [7.85, 9.579, 5.585], [8.185, 6.722, 9.964], [6.425, 9.243, 6.343], [7.815, 1.216, 8.799], [9.622, 6.257, 6.26], [5.628, 2.714, 9.078], [5.46, 6.519, 11.82], [1.212, 1.416, 11.356], [1.363, 4.858, 11.886], [0.784, 2.546, 5.74], [5.471, 4.987, 5.791], [0.204, 5.222, 5.56], [9.85, 6.064, 7.879], [5.852, 5.03, 9.873], [6.874, 2.052, 9.862], [1.908, 9.623, 9.483], [6.724, 6.075, 7.852], [6.69, 6.35, 9.433], [10.119, 4.533, 9.914], [3.493, 4.038, 10.391], [10.434, 4.153, 11.44], [9.876, 7.841, 5.913], [8.093, 5.905, 5.751], [0.36, 1.843, 14.329], [2.8, 4.302, 5.679], [1.184, 4.244, 7.753], [7.161, 8.595, 13.359], [6.221, 1.142, 11.033], [1.773, 5.949, 9.607], [2.029, 1.67, 9.946], [1.107, 8.736, 16.977], [4.73, 4.018, 9.34], [6.46, 5.202, 12.273], [3.598, 0.368, 7.964], [8.024, 10.09, 8.708], [2.618, 5.337, 10.91], [5.81, 7.33, 10.406], [4.524, 2.376, 6.275], [1.084, 0.961, 6.043], [5.212, 10.276, 5.959], [9.383, 9.387, 6.155], [8.751, 8.047, 10.768], [7.183, 2.603, 12.981], [2.246, 1.34, 12.594], [1.238, 4.073, 6.141], [2.177, 0.593, 8.753], [4.113, 4.438, 7.932], [4.965, 1.369, 13.538], [6.049, 7.687, 5.944], [3.831, 6.166, 11.706], [2.629, 0.649, 5.562], [8.155, 9.424, 10.145], [6.276, 1.166, 12.664], [6.734, 9.429, 7.945], [9.28, 9.691, 7.76], [1.032, 0.646, 7.631], [7.667, 3.281, 10.579], [0.117, 2.569, 11.554], [2.018, 8.543, 11.94], [10.432, 10.447, 5.462], [4.257, 4.004, 6.374], [6.949, 10.22, 13.038], [9.09, 4.486, 12.348], [1.073, 9.141, 10.802], [10.356, 8.075, 10.54], [0.467, 5.274, 8.773], [1.923, 1.466, 14.209], [8.302, 8.036, 12.311], [0.362, 0.04, 11.298], [6.55, 6.152, 6.258], [5.198, 9.972, 22.693], [7.664, 8.553, 21.35], [2.649, 10.096, 22.806], [9.243, 2.954, 18.628], [9.156, 10.208, 19.057], [-0.056, 1.414, 20.76], [2.486, 3.227, 17.309], [10.172, 10.123, 22.849], [9.5, 1.549, 22.496], [4.144, 1.861, 16.754], [-0.088, 8.402, 20.778], [7.585, 8.469, 14.874], [9.267, 4.886, 22.363], [0.707, 6.657, 19.027], [6.369, 4.904, 17.01], [8.715, 5.334, 17.72], [6.41, 8.609, 17.246], [5.593, 6.715, 15.468], [2.76, 6.753, 22.734], [7.688, 4.701, 21.179], [5.187, 1.623, 18.591], [0.264, 3.212, 22.642], [8.133, 6.579, 22.824], [6.42, 10.157, 21.123], [-0.06, 4.888, 20.728], [2.676, 2.765, 14.822], [5.11, 5.115, 20.749], [3.805, 6.69, 16.046], [5.228, 1.497, 20.887], [4.916, 8.498, 18.487], [3.903, 8.435, 22.244], [1.593, 3.208, 21.117], [7.784, 10.053, 17.626], [2.416, 8.462, 20.83], [1.305, 10.159, 21.2], [6.425, 6.686, 19.236], [3.955, 1.249, 22.497], [-0.06, 1.321, 18.571], [0.832, 4.518, 16.849], [9.325, 8.228, 22.401], [0.073, 6.638, 22.705], [5.051, 8.573, 20.56], [2.494, 5.0, 20.889], [9.405, 0.63, 16.779], [5.481, 1.939, 23.505], [5.211, 5.052, 18.724], [1.216, 10.181, 19.073], [8.351, 3.158, 23.205], [6.629, 6.527, 21.306], [-0.146, 4.823, 18.634], [7.739, 1.069, 21.775], [1.438, 1.472, 17.135], [4.023, 5.136, 22.398], [7.444, 6.856, 16.407], [3.868, 3.352, 18.78], [3.613, 4.65, 16.321], [3.922, 10.384, 18.539], [3.179, 3.213, 22.567], [8.749, 3.215, 15.591], [8.827, 8.189, 17.426], [6.405, 3.248, 19.013], [5.252, 6.965, 22.68], [2.433, 1.344, 20.975], [1.387, 6.663, 21.136], [7.696, 3.455, 17.465], [6.408, 10.398, 19.113], [5.711, 4.492, 23.184], [1.228, 3.176, 19.043], [2.452, 10.139, 17.096], [4.016, 6.648, 18.172], [-0.047, 8.488, 18.518], [6.54, 3.006, 22.265], [8.722, 6.038, 15.128], [5.767, 7.728, 12.897], [8.967, 1.243, 14.855], [4.781, 3.024, 15.096], [2.332, 10.54, 14.905], [3.338, 8.949, 13.525], [10.23, 4.716, 14.962], [6.832, 1.494, 17.111], [2.735, 7.248, 14.452], [3.805, 8.684, 16.653]]}, "run_times": ["melt and quench of 2 cells with the learned potential PET-MAD, 64 runs (154 atoms): 1,754 to 5,091 s each on 4 vCPUs (AMD EPYC, Intel Xeon).", "r²SCAN relaxation, 128 runs (154 atoms): 95 to 1,143 s each on 16 vCPUs (AMD EPYC, Intel Xeon).", "HSE06 single point, 4 runs (154 atoms): 344 to 1,081 s each on 16 vCPUs (AMD EPYC, Intel Xeon)."]}